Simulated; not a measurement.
{"formula": "SrZnB2O5", "space_group": "C2", "property": "lattice thermal conductivity", "of": {"temperature_K": 600}, "method": {"name": "the phonons' Boltzmann equation with three-phonon, four-phonon and isotope scattering, and wave-like tunnelling between branches, on forces from r²SCAN", "program": "The DFT code, phono3py 4.13 and FourPhonon 1.3, with our own scripts for the force constants", "known_error": "In our test of r²SCAN near 300 K on 7 crystals with such strongly damped phonons, it was typically a factor of 1.4 from the measured value, and mostly too low."}, "notes": ["The crystal is taken as perfectly ordered, and any mixing of its elements on one kind of site, as in a solid solution, would usually lower the conductivity, and greatly if their masses differ widely.", "The conductivity is a mean over directions, for the perfect lattice as it is at 0 K, whether or not that survives to this temperature.", "The force constants were fitted to the forces in 158 randomly displaced supercells, with Born charges found by perturbation theory with r²SCAN.", "The strongest bonds set the cubic forces' share, which says little of a loosely held atom.", "The carriers' medians are weighted by the heat that each mode carries, and that of the free path needn't be the product of the other two. These medians follow whichever modes still carry the heat, so more scattering can raise them.", "Branches are counted from the lowest at each wavevector.", "The phonons' mesh has 1,170 wavevectors, and a listed mode's share of the heat is that of all its equivalent wavevectors together. The modes nearest Γ also stand for the longer waves that the mesh misses, so their shares, and those of the lowest frequencies, depend on the mesh. The four-phonon rates are sampled at random, so the lifetime and share of a mode that is scattered mostly that way can be far off.", "Tunnelling between branches is in the conductivity, and is left out of the shares of the heat and of the medians.", "An element's sites are numbered in the order in which the structure lists them.", "Wavevectors q are in the reciprocal axes of the conventional cell. After ≡ comes the shortest equivalent one.", "The remaining notes are on the crystal's structure and ground state.", "The gap in r²SCAN is typically 20 to 30% too narrow, by our tests."], "caution": "Some of these results are doubtful; see the notes after them.", "structure": {"cell": {"a": 6.214, "b": 9.062, "c": 3.816, "beta": 98.05}, "sites": [["Sr", "2a", 0, 0, 0], ["Zn", "2b", 0, 0.4157, 0.5], ["B", "4c", 0.1789, 0.7046, 0.3702], ["O", "2b", 0, 0.7716, 0.5], ["O", "4c", 0.1991, 0.2922, 0.8123], ["O", "4c", 0.226, 0.5591, 0.4235]], "relaxed_in": "r²SCAN", "starting_structure": "a calculated one, made by putting other elements into a structure from the Materials Project or the Crystallography Open Database and relaxing it with the learned potential PET-OMat"}, "values": {"conductivity_W_per_m_K": 1.6, "conductivity_by_axis_W_per_m_K": {"a": 2.2, "b": 1.6, "c": 1.2}, "principal_conductivities_W_per_m_K": [1.1, 1.6, 2.2], "isotopically_pure_conductivity_W_per_m_K": 1.7, "conductivity_in_100_nm_grains_W_per_m_K": 1.5, "conductivity_by_axis_within_one_100_nm_grain_W_per_m_K": {"a": 1.9, "b": 1.4, "c": 1.1}, "frequency_below_which_heat_is_carried_in_100_nm_grains_cm-1": {"50%": 56, "90%": 207}, "percent_of_heat_by_the_lowest_three_branches_in_100_nm_grains": 79, "lattice_thermal_diffusivity_mm2_per_s": 0.56, "isochoric_heat_capacity_MJ_per_m3_K": 2.96, "heat_carriers": {"median_free_path_nm": 8.3, "median_speed_km_per_s": 3.0, "median_lifetime_ps": 2.5, "percent_of_heat_capacity_that_carries_half_the_heat": 0.61}, "frequency_below_which_heat_is_carried_cm-1": {"50%": 51, "90%": 171}, "percent_of_heat_by_frequency_cm-1": {"0 to 50": 47, "50 to 100": 33, "100 to 150": 8, "150 to 200": 3, "200 to 250": 1, "250 to 300": 1, "300 to 350": 0, "350 to 400": 0, "400 to 450": 1, "over 450": 5}, "percent_of_heat_by_branch": {"1": 25, "2": 31, "3": 26, "4": 3, "5": 3, "6": 1, "7 to 27": 11}, "modes_that_carry_the_most_heat": [{"branch": 3, "at": "q = (1/9, 0, 0)", "equivalent_wavevectors": 2, "frequency_cm-1": 36, "speed_km_per_s": 6.1, "lifetime_ps": 12, "percent_of_heat": 4.0}, {"branch": 2, "at": "q = (0, 0, 1/13)", "equivalent_wavevectors": 2, "frequency_cm-1": 20, "speed_km_per_s": 4.9, "lifetime_ps": 14, "percent_of_heat": 3.3}, {"branch": 3, "at": "q = (0, 0, 1/13)", "equivalent_wavevectors": 2, "frequency_cm-1": 29, "speed_km_per_s": 4.6, "lifetime_ps": 13, "percent_of_heat": 2.8}, {"branch": 1, "at": "q = (1/9, 0, 0)", "equivalent_wavevectors": 2, "frequency_cm-1": 16, "speed_km_per_s": 3.6, "lifetime_ps": 19, "percent_of_heat": 2.2}, {"branch": 2, "at": "q = (1/9, 1/5, 0)", "equivalent_wavevectors": 4, "frequency_cm-1": 37, "speed_km_per_s": 4.0, "lifetime_ps": 7.5, "percent_of_heat": 2.2}, {"branch": 3, "at": "q = (1/9, 1/5, 0)", "equivalent_wavevectors": 4, "frequency_cm-1": 53, "speed_km_per_s": 5.3, "lifetime_ps": 4.1, "percent_of_heat": 2.1}, {"branch": 3, "at": "q = (0, 1/5, 0)", "equivalent_wavevectors": 2, "frequency_cm-1": 48, "speed_km_per_s": 6.2, "lifetime_ps": 4.6, "percent_of_heat": 2.1}, {"branch": 1, "at": "q = (1/9, 0, 1/13)", "equivalent_wavevectors": 2, "frequency_cm-1": 19, "speed_km_per_s": 3.8, "lifetime_ps": 15, "percent_of_heat": 1.7}], "heat_capacity_weighted_anharmonic_linewidth_percent_of_frequency": 7.7, "cubic_forces_at_classical_thermal_displacements_percent_of_harmonic": 20, "four_phonon_percent_of_heat_carrying_phonons_scattering": 29, "tunnelling_percent_of_conductivity": 28}, "ground_state": {"method": "r²SCAN", "program": "dft", "energy_above_hull_meV_per_atom": 23, "magnetic_order": "none"}, "notes_on_the_results": {"notes": ["The direction of the lowest principal value lies 7° from the normal to a and b.", "The conductivity would be 33% higher without four-phonon scattering, and unchanged in the relaxation-time approximation.", "Our own correction for the longest sound waves, which phono3py's mesh samples poorly, gives 10% of the conductivity.", "The grains' walls are taken to scatter every phonon. The conductivity in grains includes 0.46 W/(m K) of tunnelling, which was calculated again with the walls' scattering added to the modes' widths. The values by axis within one grain include tunnelling.", "Tunnelling isn't calculated again for the mean values without four-phonon scattering and with one isotope of each element, but is held at 0.46 W/(m K).", "By the fitted force constants, the lowest optical mode at Γ is 105 cm⁻¹, moving the atoms mostly along c, with 61% of its kinetic energy on Zn, 25% on Sr and 12% on O; and the lowest mode of the waves that double the cell, at the zone-boundary point q = (1, 0, 0) ≡ (0, 1, 0), is 38 cm⁻¹, moving the atoms mostly along c, with 53% of its kinetic energy on Zn, 24% on Sr and 21% on O (14% on O3). Under 40 cm⁻¹ the fit can be off by tens of cm⁻¹, and can hide a weak instability. A mode can be low because its atoms are heavy, so these shares needn't show which atom is held most loosely.", "At 600 K its phonons are strongly damped. Heat then also shifts their frequencies, which is left out, and can change the value by a third or more.", "A separate calculation of its harmonic spectrum, by frozen waves, found no imaginary mode at its own wavevectors."]}, "run_times": {"this_property": ["Drawing of randomly displaced supercells: 1 s on 4 vCPUs (Intel Xeon).", "r²SCAN single point, 143 runs: from 4 s (27 atoms, 8 k-points) to 36 s (27 atoms, 12 k-points) on 4 vCPUs, summing to 31 min.", "r²SCAN single point, 18 runs: from 3 s (45 atoms, 4 k-points) to 10 s (45 atoms, 12 k-points) on 16 vCPUs, summing to 2.3 min.", "r²SCAN single point (45 atoms, 2×2×2 k-mesh): 3 s on one H100 GPU.", "r²SCAN DFPT permittivity and Born charges with their ground state (9 atoms, 96 k-points, further k-points of its own for the field's response): 11 s on 4 vCPUs (Intel Xeon 6975P-C).", "phono3py and FourPhonon, phonon Boltzmann transport with three-phonon scattering and randomly sampled four-phonon processes, after a fit of force constants to given forces (9 atoms, 1,170 three-phonon q-points): 7.1 min on 16 vCPUs (AMD EPYC).", "Together these used 4.6 vCPU-hours and 3 s of an H100."]}}